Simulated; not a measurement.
{"formula": "ZnInGeAs3", "space_group": "Cm", "property": "point defect", "of": {"defect": "Co on Zn's site"}, "method": {"name": "HSE06 supercell at one k-point, with the atoms held where r²SCAN+rVV10 left them after a search in PBEsol, and corrected for its size", "program": "VASP 6.6.1, with our DFT code for the band gap and the permittivities, and pydefect 0.10.1 for the correction", "known_error": "Twelve levels of V to Ni in five semiconductors, none an oxide or halide, lay 0.2 eV too near the valence band on average and up to 0.75; those tests had no host whose gap r²SCAN closes."}, "notes": ["Where Co has a partly filled d or f shell, its levels are less sure, since its structures and spins come from semilocal functionals, and a hybrid too can misplace such a shell.", "Only the nearest neighbours are listed, so longer bonds may be left out."], "caution": "Some of these results are doubtful; see the notes after them.", "values": {"host_band_gap_eV": 0.3, "stable_charges": [0], "transition_levels": []}, "structure": {"cell": {"a": 13.531, "b": 4.082, "c": 5.804, "beta": 115.29}, "sites": [["Zn", "2a", 0, 0, 0], ["In", "2a", 0.3321, 0, 0.3172], ["Ge", "2a", 0.662, 0, 0.6373], ["As", "2a", 0.1545, 0, 0.8793], ["As", "2a", 0.5065, 0, 0.229], ["As", "2a", 0.8328, 0, 0.5982]], "relaxed_in": "r²SCAN+rVV10", "starting_structure": "a calculated one from the Alexandria database"}, "ground_state": {"method": "r²SCAN+rVV10", "program": "our DFT code", "energy_above_hull_meV_per_atom": 26, "magnetic_order": "none"}, "notes_on_the_results": {"notes": ["Charges from +3 to −3 were calculated, in a supercell of 48 atoms whose images lie 10.0 Å apart. There, at one mean-value k-point, away from Γ, VASP relaxed 36 defect structures with PBEsol, and then, with r²SCAN+rVV10, the best at each charge that the defect held. A relaxation stops, often at its first step in the second functional, once it is predicted to gain under 4 meV more in the first or 8 meV in the second, and that gain is counted. One that runs out of steps may have up to 50 meV left. The size correction (after Kumagai and Oba) uses a static permittivity of 14.4 to 15.1 by axis, from our DFT code's perturbation theory with r²SCAN. That functional gives this crystal next to no gap, so the permittivity is a rough one, from a coarse k-mesh that avoids the points of high symmetry.", "VASP then ran HSE06 on two of the defect's structures and on the perfect cell, with the atoms held. Those are the states that were stable in r²SCAN or might become so, with any other spin that lay lowest in PBEsol but that neither of the two could hold, and the hybrid hasn't tested any other charge. The valence-band top is the perfect cell's highest level, moved by r²SCAN's step from its k-point to the true top, and the gap of 0.3 eV is HSE06's by our DFT code.", "The defect is neutral at every Fermi level, with no level found in the gap. No positive state was found to be stable in the gap. No negative state was found to be stable in the gap.", "Counting from the valence-band top, the study from r²SCAN+rVV10's energies, in the same gap, has no level in the gap.", "At a charge of 0, with three unpaired electrons and 91% of the atoms' spin on one Co, it has 4 As at 2.36 Å, where Zn had 4 As at 2.42 to 2.47 Å.", "In r²SCAN+rVV10 the crystal's bands meet or nearly do, so its step to the valence-band top is rough.", "The remaining notes are on the crystal's structure and ground state.", "The ground state's bands, in r²SCAN+rVV10, touch or overlap only slightly, and that functional can close a real gap."]}, "run_times": {"this_property": ["Our DFT code, r²SCAN single point, 2 runs (6 atoms): 9 s (64 k-points) and 33 s (576 k-points) on 4 vCPUs.", "Our DFT code, r²SCAN single point with band energies, 2 runs (6 atoms, 320 k-points): 16 s (bands at 414 k-points) and 26 s (bands at 1,353 k-points) on 16 vCPUs (AMD EPYC).", "Our DFT code, r²SCAN single point with band energies, 2 runs (6 atoms): 9 s (135 k-points, bands at 4 k-points) and 12 s (320 k-points, bands at 15 k-points) on 4 vCPUs (AMD EPYC).", "Our DFT code, HSE06 single point with band energies, 4 runs (6 atoms, 135 k-points): from 96 s (bands at 4 k-points) to 2.7 min (bands at 6 k-points) on 16 vCPUs (AMD EPYC), summing to 9.1 min.", "Our DFT code, r²SCAN DFPT permittivity and Born charges with their ground state (6 atoms, 72 k-points): 81 s on 16 vCPUs (AMD EPYC).", "Our DFT code, r²SCAN DFPT Γ-point phonons with their ground state (6 atoms, 72 k-points): 6.0 min on 16 vCPUs (AMD EPYC).", "pydefect, finite-size charge corrections, 42 runs: 2 s each on 4 vCPUs, summing to 84 s.", "Its runs, timed or not, include those on the perfect crystal, and the semilocal search for the defect's structures."]}}